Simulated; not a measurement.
{"formula": "CuVO3", "space_group": "R-3", "property": "Seebeck coefficient against doping and temperature", "of": {"carriers": "electrons"}, "method": {"name": "Boltzmann equation at a constant relaxation time, on HSE06's bands with spin–orbit coupling, as our own script fitted them to its levels and r²SCAN's", "program": "The DFT code and BoltzTraP2 26.3.1", "known_error": "In our tests on 16 doped crystals with gaps under 1 eV in r²SCAN, it missed 66 measured coefficients by 20 μV/K in the median, and nine in ten by under 70."}, "notes": ["BoltzTraP2 interpolated the bands from 335 k-points that symmetry leaves distinct, and misses further points near the edges by about 1 meV.", "Each mass is that of one parabolic band with as many electrons and the same conductivity or Seebeck coefficient. Those are of the electrons alone, and count the undoped crystal's own among them.", "The values without an axis are for grains of all orientations side by side.", "While one sign of carrier conducts, the coefficient depends on how the relaxation time changes with energy, and not on its length. The second set of values has scattering in proportion to the density of states, which in doped crystals missed measurements by more, nearly always falling short, and sometimes had the wrong sign.", "Doping only moves the Fermi level in the static crystal's bands, which is crude at 10²¹ per cm³. Phonon drag and polarons are left out, and whether the crystal can be so doped or so heated isn't calculated.", "The remaining notes are on the crystal's structure and ground state.", "r²SCAN puts Cu's and Ag's filled d levels too high, so such a compound's gap is typically 0.8 to 1.5 eV too narrow, and can close."], "caution": "Some of these results are doubtful; see the notes after them.", "structure": {"cell": {"a": 4.929, "c": 14.057}, "sites": [["Cu", "6c", 0, 0, 0.1415], ["V", "6c", 0, 0, 0.3552], ["O", "18f", 0.0078, 0.37, 0.9237]], "relaxed_in": "r²SCAN", "starting_structure": "a calculated one from the Materials Project"}, "values": {"net_doping_per_cm3": [1e+18, 1e+19, 1e+20, 1e+21], "seebeck_coefficient_microvolt_per_K": {"300 K": [-742, -544, -347, -163], "600 K": [-824, -625, -427, -232], "900 K": [-699, -663, -467, -270]}, "seebeck_coefficient_with_scattering_by_density_of_states_microvolt_per_K": {"300 K": [-678, -480, -284, -104], "600 K": [-771, -573, -375, -184], "900 K": [-734, -628, -431, -237]}, "seebeck_coefficient_by_axis_microvolt_per_K": {"a": {"300 K": [-743, -544, -348, -163], "600 K": [-822, -623, -425, -230], "900 K": [-721, -661, -465, -267]}, "c": {"300 K": [-739, -541, -345, -166], "600 K": [-834, -636, -438, -245], "900 K": [-590, -675, -481, -285]}}, "conductivity_over_relaxation_time_1e18_per_ohm_m_s": {"300 K": [0.012, 0.12, 1.2, 11], "600 K": [0.0086, 0.086, 0.85, 8.0], "900 K": [0.0083, 0.065, 0.64, 6.1]}, "conductivity_over_relaxation_time_by_axis_1e18_per_ohm_m_s": {"a": {"300 K": [0.016, 0.16, 1.6, 14], "600 K": [0.011, 0.11, 1.1, 10], "900 K": [0.01, 0.082, 0.81, 7.8]}, "c": {"300 K": [0.0053, 0.053, 0.52, 4.6], "600 K": [0.0038, 0.038, 0.37, 3.5], "900 K": [0.0041, 0.03, 0.3, 2.9]}}, "undoped_seebeck_coefficient_microvolt_per_K": {"900 K": -248}, "undoped_seebeck_coefficient_with_scattering_by_density_of_states_microvolt_per_K": {"900 K": -473}, "undoped_seebeck_coefficient_by_axis_microvolt_per_K": {"a": {"900 K": -327}, "c": {"900 K": 52}}, "undoped_conductivity_over_relaxation_time_1e18_per_ohm_m_s": {"900 K": 0.0046}, "undoped_conductivity_over_relaxation_time_by_axis_1e18_per_ohm_m_s": {"a": {"900 K": 0.0055}, "c": {"900 K": 0.0029}}, "undoped_carriers_of_each_sign_per_cm3": {"900 K": 4.6e+17}, "fermi_level_above_the_conduction_band_bottom_eV": {"300 K": [-0.16, -0.1, -0.04, 0.03], "600 K": [-0.39, -0.27, -0.15, -0.02], "900 K": [-0.62, -0.45, -0.27, -0.09]}, "conductivity_mass_in_electron_masses": {"300 K": [2.3, 2.3, 2.3, 2.5], "600 K": [3.3, 3.3, 3.3, 3.5], "900 K": [4.4, 4.4, 4.4, 4.6]}, "seebeck_mass_in_electron_masses": {"300 K": [6.9, 6.9, 6.9, 6.9], "600 K": [6.4, 6.4, 6.4, 6.3], "900 K": [5.9, 5.9, 5.9, 5.8]}, "highest_power_factor_over_relaxation_time_1e10_W_per_m_K2_s": {"300 K": 30, "600 K": 43, "900 K": 45}, "doping_at_that_power_factor_per_cm3": {"300 K": 1e+21, "600 K": 1e+21, "900 K": 1e+21}, "seebeck_coefficient_at_that_power_factor_microvolt_per_K": {"300 K": -163, "600 K": -232, "900 K": -270}, "gap_of_these_bands_eV": 1.43}, "ground_state": {"method": "r²SCAN", "program": "dft", "energy_above_hull_meV_per_atom": 0, "magnetic_order": "none"}, "notes_on_the_results": {"notes": ["The bands are r²SCAN's, corrected by a fit to HSE06's own levels at 41 k-points. Near the edges the fit misses a point that is left out of it by about 3 meV, on average.", "The bands have a gap of 1.43 eV, against a gap of 0.70 eV in r²SCAN with spin–orbit coupling.", "Within 0.3 eV of their bottom, the conduction bands have minima at a point near k = (0.53, 0.01, 0.05) (6 valleys) and at the zone-boundary point k = (0.5, 0, 0.5) (3 valleys, 0.14 eV higher). Here k is in the reciprocal axes of the conventional cell. Valleys with a barrier of under 15 meV between them count as one.", "The undoped crystal's own electrons and holes change the coefficient by 10 μV/K or more up to 10¹⁸ per cm³ at 900 K, and the second set's often at heavier doping and lower temperature too. Those values hang on the gap, and on giving electrons and holes the same relaxation time.", "The undoped values hang on the gap, and the coefficient above all on the assumption that electrons and holes have the same relaxation time. At 300 and 600 K the gap is too wide for the sums to give them.", "The highest power factor is sought among the dopings of 10¹⁷ to 10²¹ per cm³ that give the coefficient the carriers' own sign, and leave the Fermi level within 0.5 eV of the gap. At 300, 600 and 900 K it is still rising at one of those limits."]}, "run_times": {"this_property": ["r²SCAN+SOC single point with band energies, 5 runs (10 atoms, 200 k-points): from 13 s (bands at 10 k-points) to 52 s (bands at 131 k-points) on 16 vCPUs, summing to 3.0 min.", "Gaussian-process model of a hybrid's correction to the bands, 3 runs: 2 to 3 s each on 4 vCPUs (AMD EPYC), summing to 8 s.", "HSE06+SOC single point with band energies, 2 runs (10 atoms, 50 k-points, light settings): 7.0 min (bands at 13 k-points) and 7.3 min (bands at 18 k-points) on 16 vCPUs.", "BoltzTraP2, band interpolation and Boltzmann transport (10 atoms, 12 bands, 335 irreducible k-points): 11 s on 4 vCPUs (AMD EPYC).", "BoltzTraP2, band interpolation and search for valleys (10 atoms, 12 bands, 335 irreducible k-points): 3 s on 4 vCPUs (AMD EPYC).", "Together these used 4.7 vCPU-hours."]}}